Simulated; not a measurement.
{"step": "AlCl3F* → AlCl3* + F*", "face": "Al₃Ti(110)", "about": "Part of a network of reactions for the thermal atomic layer deposition of Al3Ti on itself. The slab was cut from the crystal at rev-vdW-DF2's lattice (a = 3.833, c = 8.610 Å), and is 8.1 Å thick, with its lowest 57% of atoms held and Al outermost. In rev-vdW-DF2 it had the lowest surface energy of 23 endings of 9 low-index faces that aren't polar, each in its smallest cell, at chemical potentials midway between those of the film's equilibria with its two neighbouring solids. In rev-vdW-DF2's tests of this slab with Cl, CO and an adatom, a finer k-mesh than the energies' moved an energy of adsorption by up to 0.03 eV (1.9%), a wider cell (where the site was the same) by 0.007 eV (0.5%), and more held layers by 0.07 eV (4.5%), where the percentages are of those energies' mean size.", "method": "Plane-wave PAW DFT in our DFT code. rev-vdW-DF2 made the structures and vibrations, from starts that learned potentials proposed, and r²SCAN+rVV10, optB88-vdW and RPBE are single points on those structures. optB88-vdW is close kin to rev-vdW-DF2, so their agreement shows little, and RPBE has no dispersion, so it binds large fragments too weakly. A star marks what is adsorbed. Each fragment is alone in its cell on a clean face, where a film that grows is crowded and rough. Energies are electronic, with no zero-point energy unless they say so. The slab is Al66Ti18, with its lowest 48 atoms held, in a cell of 1.40 nm² by 25 Å, with a dipole correction. Its k-mesh is 2×2 shifted for structures and 3×3 shifted for energies, which are extrapolated from a Gaussian smearing of 0.2 eV. Each energy had a search for lower electronic states. rev-vdW-DF2's also tested for a magnet, and the other methods have spin only where it found one. Wavenumbers are with the slab held still, so by the reduced mass the stretch of a bond to one of its atoms is too low, by up to about half where that atom is much the lighter. Reactants and products are each at their lowest found, and apart, from runs that aren't among those timed here. For a metal complex that any cycle doses, a whole silane, H2, O2, O3 and N2O, that is only among the forms in which it lands from the gas. Atoms count as bonded within 1.22 times the sum of their covalent radii plus 0.1 Å, and hollows of different stacking aren't told apart.", "search": "The learned potential PET-MAD began 18 scans and 40 guesses with the bonds half made, and refined the lowest, which it also tried at 24 other places. Another learned potential climbed from 32 copies of the lowest tops. DFT tried 2 of the lowest paths, and a lower one may exist. Moves between sites and conformers are taken to be faster than the step. One calculator jumped between all these structures, which is the likely cause of any warning on its trajectory's energy.", "known_errors": ["Against 15 barriers of small molecules on Ru, Rh, Ir and NiAl, derived from measurements (three are those of functionals that match molecular beams, one of them RPBE), the mean absolute error was 0.41 eV (46% of the mean size) in rev-vdW-DF2, 0.50 (55%) in r²SCAN+rVV10, 0.35 (39%) in optB88-vdW and 0.16 (18%) in RPBE. On average rev-vdW-DF2 put the 7 from the gas 0.56 eV (77%) too low, the 5 splittings on the surface 0.29 eV (31%) too low and the 3 recombinations 0.28 eV (22%) too high. In rev-vdW-DF2, 29 differences between them of over 0.2 eV (0.87 on average) were 58% off, and 86% had the right sign. So rev-vdW-DF2 missed our pass mark (0.2 eV and 25%, with differences under 50% off and 85% right in sign). RPBE met it. Trends between faces are barely tested. No measured case had a halogen, a precursor or a large ligand, or was on Mo or a silicide.", "In all 26 whole reactions that were checked against tabulated enthalpies (of metal halides, carbonyls and RuO₄), all four methods put the way from the gaseous precursor to the film too far uphill, by a mean 1.6 to 1.9 eV a molecule (47% to 57% of the mean size). Their spread doesn't show this error, and how it's shared among the steps is unknown.", "A random 162 steps were searched again on PET-MAD alone, about three times as hard and from another seed. In rev-vdW-DF2 its top was over 0.1 eV lower (about 14% of a typical barrier) in 24, and that much higher in 11. Only 10 of the lower ones were converged saddles that lead to the products, and those were at most 0.5 eV lower.", "As a test of the program alone, VASP made r²SCAN+rVV10 single points on the same structures for 1099 steps of smaller fragments without spin. Its barriers differed from our DFT code's by a mean 0.004 eV (0.6% of their mean size), and by at most 0.03."], "outcome": "The top is a saddle that was converged on DFT's forces, with a negative curvature along its mode. DFT relaxations from its two sides gave the structures before and after it. Those could stop at 0.05 eV/Å, so either may be a shelf and no true minimum.", "top_above_the_reactants_eV": {"rev-vdW-DF2": 0.25, "r²SCAN+rVV10": 0.31, "optB88-vdW": 0.26, "RPBE": 0.17, "range": "0.14 eV, 57% of their mean size (0.06 eV without RPBE)"}, "reaction_energy_eV": {"rev-vdW-DF2": -0.02, "r²SCAN+rVV10": 0.0, "optB88-vdW": -0.03, "RPBE": -0.15, "range": "0.15 eV, of values near zero (0.03 eV without RPBE)", "signs": "too near zero to tell"}, "rates": {"about": "By transition-state theory, at kT/h over the highest in free energy of the top and the two sides, with no tunnelling, diffusion or count of equivalent paths. Where two fragments meet, a constant is per site, and is to be multiplied by both coverages. The adsorbate's atoms vibrate harmonically on a rigid slab, with imaginary modes and those under 50 cm⁻¹ raised to that, which understates the entropy of what is loosely bound.", "°C": [200, 300, 400], "forward": {"rev-vdW-DF2_zero_point_change_to_the_top_eV": -0.01, "rev-vdW-DF2_prefactor_over_the_top_at_300_°C_per_s": "7.7e+12", "log10_rate_constant_per_s": {"rev-vdW-DF2": [10.3, 10.8, 11.1], "r²SCAN+rVV10": [9.7, 10.3, 10.7], "optB88-vdW": [10.3, 10.7, 11.1], "RPBE": [11.2, 11.5, 11.7], "range": [1.5, 1.2, 1.0], "range_without_RPBE": [0.6, 0.5, 0.4]}}, "backward": {"rev-vdW-DF2_zero_point_change_to_the_top_eV": 0.0, "rev-vdW-DF2_prefactor_over_the_top_at_300_°C_per_s": "2.2e+12", "log10_rate_constant_per_s": {"rev-vdW-DF2": [9.4, 9.9, 10.3], "r²SCAN+rVV10": [9.0, 9.6, 10.0], "optB88-vdW": [9.3, 9.8, 10.2], "RPBE": [9.0, 9.6, 10.0], "range": [0.4, 0.3, 0.3], "range_without_RPBE": [0.4, 0.3, 0.3]}}}, "in_rev-vdW-DF2": {"apart": {"AlCl3F*": "Al to 4 Al and 1 Ti; Cl to 1 Al (×3); F to 1 Al", "AlCl3*": "Al to 4 Al and 1 Ti; Cl to 1 Al (×2)", "F*": "F to 2 Al"}, "along_the_path": {"before": {"eV_against_the_top_on_the_structures_mesh": -0.26, "parting_Al1–F5_Å": 1.91, "bonded": "Al to 4 Al and 1 Ti; Cl to 1 Al (×3); F to 1 Al"}, "top": {"eV_against_the_top_on_the_structures_mesh": 0.0, "parting_Al1–F5_Å": 3.16, "bonded": "Al to 4 Al and 1 Ti; Cl to 1 Al (×3); F to 1 Al"}, "after": {"eV_against_the_top_on_the_structures_mesh": -0.21, "parting_Al1–F5_Å": 3.62, "bonded": "Al to 4 Al and 1 Ti; Cl to 1 Al (×3); F to 2 Al"}}, "at_the_top": {"bonds_to_the_slab_Å": {"Al1–Ti(s)": [2.69], "Al1–Al(s)": [2.79, 2.87, 2.88, 3.04], "Cl2–Al(s)": [2.5], "Cl3–Al(s)": [2.54], "Cl4–Al(s)": [2.39], "F5–Al(s)": [1.73]}, "own_bonds_Å": {"Al1–Cl2": 2.29, "Al1–Cl3": 2.28, "Al1–Cl4": 2.36}, "bader_charge_e": -2.2, "bader_charges_e": {"Al1": 1.25, "Cl2": -0.84, "Cl3": -0.84, "Cl4": -0.86, "F5": -0.91}, "work_function_eV": {"clean": 4.3, "with_it": 4.83}, "d_band_centre_of_the_bonded_atoms_when_clean_eV": 1.23, "largest_move_of_a_slab_atom_Å": 0.1, "wavenumbers_cm-1": "78i 60 72 76 106 116 130 142 159 172 202 296 341 384 503", "structure_Å": "Al1 0.00 0.00 1.41; Cl2 0.86 -1.80 2.52; Cl3 -1.73 1.06 2.44; Cl4 1.50 1.56 2.36; F5 -2.28 -2.17 1.66; Ti(s) -0.17 -0.10 -1.28; Al(s) -1.57 -2.23 0.08; Al(s) 1.23 2.10 0.05; Al(s) 1.20 -2.26 0.09; Al(s) -1.59 2.00 0.08"}}, "run_times": ["a search for a fragment's poses with the learned potential PET-MAD (89 atoms): 507 s on 16 vCPUs (AMD EPYC).", "a search for a step's saddles with the learned potential PET-MAD (89 atoms): 770 s on 16 vCPUs (AMD EPYC).", "rev-vdW-DF2 search for a saddle and its ends in our DFT code, with the learned potential PET-MAD choosing the steps (89 atoms): 411 s on 16 vCPUs (AMD EPYC).", "rev-vdW-DF2 relaxation of a slab in our DFT code (84 atoms): 22 s on 16 vCPUs (AMD EPYC).", "rev-vdW-DF2 single point on a slab in our DFT code, with a search for lower electronic states, 3 runs (84 to 89 atoms): 16 to 311 s each on 16 vCPUs (AMD EPYC, Intel Xeon).", "r²SCAN+rVV10 single point on a slab in our DFT code, with a search for lower electronic states, 2 runs (84 to 89 atoms): 87 to 130 s each on 16 vCPUs (AMD EPYC).", "optB88-vdW single point on a slab in our DFT code, with a search for lower electronic states, 2 runs (84 to 89 atoms): 23 to 69 s each on 16 vCPUs (AMD EPYC, Intel Xeon).", "RPBE single point on a slab in our DFT code, with a search for lower electronic states, 2 runs (84 to 89 atoms): 21 to 50 s each on 16 vCPUs (AMD EPYC, Intel Xeon).", "searches for saddles and their ends with a learned potential, and not DFT (89 atoms): 19 s on one shared H100.", "rev-vdW-DF2 force constants of an adsorbate by finite differences in our DFT code (89 atoms): 340 s on 16 vCPUs (AMD EPYC)."]}